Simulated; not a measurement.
{"formula": "Sr3Pt4Sn4", "space_group": "I-43m", "property": "optical response and colour of a metal", "method": {"name": "r²SCAN", "program": "dft", "known_error": "In our tests on 21 metals, its reflectance near 633 nm missed the measured one by 4 percentage points in the median, but by 19 to 28 in copper, TiN and AuAl₂, and in an earlier test by 38 in VN."}, "notes": ["The spectrum is that of independent particles, without local fields or spin–orbit coupling. The free electrons' damping isn't calculated, but taken as 0.1 eV. The transitions between bands are smeared by 0.1 eV, and their lifetimes, which would smooth peaks and dips, are left out.", "A reflectance is a flat surface's at normal incidence, and the colour is that of its mirror reflection in daylight. They and ε are means over polarisations. The film is free-standing and has that mean ε, and the sunlight is AM1.5G. The sphere is far smaller than the wavelength, and a value for a range is a mean over photon energy.", "The lowest plasmon is taken as the first energy at which ε₁ rises through zero with an ε₂ under 2, or under 5 if that zero is sharp. The strongest peak of energy loss can lie far higher. Over 8 eV ε₁ often grazes zero, so the plasmon can be many eV wide, and another zero could have counted. Its energy hasn't been tested against measurement."], "structure": {"cell": {"a": 8.311}, "sites": [["Sr", "6b", 0, 0.5, 0.5], ["Pt", "8c", 0.1746, 0.1746, 0.1746], ["Sn", "8c", 0.3529, 0.3529, 0.3529]], "relaxed_in": "r²SCAN", "starting_structure": "a calculated one from the Open Quantum Materials Database"}, "values": {"unscreened_plasma_energy_of_free_electrons_eV": 3.23, "lowest_plasmon_eV": 10.6, "interband_onset_eV": null, "reflectance_percent": {"450 nm": 49, "550 nm": 55, "633 nm": 60, "650 nm": 62}, "permittivity_at_633_nm": {"ε1": -7.2, "ε2": 13}, "interband_ε2": {"0.5 eV": 44, "0.75 eV": 48, "1 eV": 43, "1.25 eV": 35, "1.5 eV": 24, "2 eV": 12, "3 eV": 8.1, "5 eV": 5.2}, "plasmonic_quality_−ε1/ε2_at_633_nm": 0.56, "colour_CIELAB": {"L*": 79, "a*": 1, "b*": 5, "C*": 5}, "sunlight_absorbed_by_an_opaque_piece_percent": 39, "daylight_through_a_10_nm_film_percent": 34, "absorption_of_a_small_sphere_in_water_um2_per_um3": {"400 to 700 nm": 25, "700 to 1350 nm": 4.9}, "mean_interband_ε2_from_800_to_2500_nm": 40}, "ground_state": {"method": "r²SCAN", "program": "dft", "energy_above_hull_meV_per_atom": 87, "magnetic_order": "none"}, "notes_on_the_results": {"notes": ["The mean ε₁ first rises through zero at 0.57 eV, but with an ε₂ of 48 that is too damped to count as a plasmon. The lowest zero that is sharp, or has little loss, is the plasmon at 10.60 eV.", "Up to 8 eV, the mean ε₂ of the transitions between bands has local peaks of 5.9 at 4.6 eV and 5.5 at 6.2 eV. It is already over 1 at 0.3 eV, the lowest energy that is looked at, so no onset is given. A clear window, in which it stays under 1 just above the plasmon, is looked for only where the plasmon lies under 5 eV.", "Between 0.5 and 5 eV, a small sphere of it in water absorbs with its most prominent peak at 4.00 eV, where its cross-section for each volume is 67 μm² per μm³ and ε is −0.68 + 4.6i. The sphere's plasmon needs ε₁ near −3.5 and a small ε₂."]}, "run_times": {"this_property": ["r²SCAN single point with independent-particle optics (11 atoms, 6×6×6 k-mesh, 194 bands, k·p interpolation between the k-points): 1.8 min on 4 vCPUs (Intel Xeon)."]}}